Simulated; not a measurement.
{"fragment": "SiH4", "formula": "SiH4", "face": "C54-TiSi₂(131)", "about": "Part of a network of reactions for the thermal atomic layer deposition of TiSi2 on itself. The slab was cut from the crystal at rev-vdW-DF2's lattice (a = 4.805, b = 8.267, c = 8.541 Å), and is 7.5 Å thick, with its lowest 50% of atoms held and Si and Ti outermost. In rev-vdW-DF2 its surface energy is 10% above that of the lowest face that was tried, (111), at chemical potentials midway between those of the film's equilibria with its two neighbouring solids. In rev-vdW-DF2's tests of this slab with Cl, CO and an adatom, a finer k-mesh than the energies' moved an energy of adsorption by up to 0.01 eV (0.8%), a wider cell (where the site was the same) by 0.008 eV (0.5%), and more held layers by 0.01 eV (0.7%), where the percentages are of those energies' mean size. By rev-vdW-DF2's static energies this ending would take up more Si even at the film's Si-poor limit, so a lone fragment here binds to a face that would probably be partly covered. The film is taken to be this form of the crystal, though it may grow in another, or be amorphous.", "method": "Plane-wave PAW DFT. rev-vdW-DF2 made the structures and vibrations, from starts that learned potentials proposed, and r²SCAN+rVV10, optB88-vdW and RPBE are single points on those structures. optB88-vdW is close kin to rev-vdW-DF2, so their agreement shows little, and RPBE has no dispersion, so it binds large fragments too weakly. A star marks what is adsorbed. Each fragment is alone in its cell on a clean face, where a film that grows is crowded and rough. Energies are electronic, with no zero-point energy unless they say so. The slab is Ti24Si48, with its lowest 36 atoms held, in a cell of 1.11 nm² by 22.5 Å, with a dipole correction. Its k-mesh is 2×2 shifted for structures and 3×3 shifted for energies, which are extrapolated from a Gaussian smearing of 0.2 eV. Each energy had a search for lower electronic states. rev-vdW-DF2's also tested for a magnet, and the other methods have spin only where it found one. Free molecules and solids were relaxed in rev-vdW-DF2 too, in cells and meshes of their own, and each method has one cutoff for them and the slab. Atoms count as bonded within 1.22 times the sum of their covalent radii plus 0.1 Å, and hollows of different stacking aren't told apart. Wavenumbers are with the slab held still, so by the reduced mass the stretch of a bond to one of its atoms is too low, by up to about half where that atom is much the lighter.", "search": "The learned potential PET-MAD relaxed 32 starts, which were made by bringing the free molecule down onto the face, and as that could put its centre on the slab, 24 more that were docked. It then tried 16 changes to the lowest. Another learned potential relaxed 96 more starts. DFT relaxed 5 of the proposed structures.", "known_errors": ["Against 9 binding energies of H, O and small molecules on Ru, Rh and Ir, derived from measurements, the mean absolute error was 0.33 eV (29% of the mean size) in rev-vdW-DF2, 0.49 (43%) in r²SCAN+rVV10, 0.33 (29%) in optB88-vdW and 0.29 (25%) in RPBE. In rev-vdW-DF2, all of them were too strong. RPBE's error is mostly that of NH₃ and two alkanes, which it binds too weakly or not at all. In rev-vdW-DF2, 7 differences between them of over 0.2 eV (0.61 on average) were 25% off, and 100% had the right sign. So rev-vdW-DF2 missed our pass mark (0.2 eV and 25%, with differences under 50% off and 85% right in sign). Trends between faces are barely tested. No measured case had a halogen, a precursor or a large ligand, or was on Mo or a compound.", "A random 75 early fragments were searched again, about three times as hard and from another seed. In rev-vdW-DF2 that found a state over 0.1 eV lower (3% of a mean formation energy) in 6 of them, by at most 0.8 eV. The larger ones among them had had about 50 to 65 starts on PET-MAD, where later ones have 112."], "adsorption_energy_eV": {"reaction": "SiH4(g) → SiH4*", "rev-vdW-DF2": -1.11, "r²SCAN+rVV10": -1.18, "optB88-vdW": -1.02, "RPBE": -0.44, "range": "0.74 eV, 79% of their mean size (0.16 eV without RPBE)", "signs": "agree"}, "desorption": {"about": "Whole, by detailed balance with an ideal gas, assuming that every collision sticks with no barrier, on 15 sites a nm². It may react sooner. The adsorbate's atoms vibrate harmonically on a rigid slab, with imaginary modes and those under 50 cm⁻¹ raised to that, which understates the entropy of what is loosely bound.", "°C": [200, 300, 400], "rev-vdW-DF2_zero_point_change_on_adsorbing_eV": 0.03, "free_energy_of_adsorption_at_10_Pa_eV": {"rev-vdW-DF2": [0.03, 0.26, 0.49], "r²SCAN+rVV10": [-0.05, 0.19, 0.42], "optB88-vdW": [0.12, 0.36, 0.59], "RPBE": [0.7, 0.94, 1.17]}, "log10_rate_constant_per_s": {"rev-vdW-DF2": [4.5, 6.4, 7.8], "r²SCAN+rVV10": [3.7, 5.8, 7.2], "optB88-vdW": [5.5, 7.3, 8.5], "RPBE": [11.6, 12.3, 12.8], "range": [7.9, 6.5, 5.6], "range_without_RPBE": [1.8, 1.5, 1.3]}}, "in_rev-vdW-DF2": {"bonded": "Si to 2 Ti; H to 1 Ti (×2)", "bonds_to_the_slab_Å": {"Si1–Ti(s)": [2.67, 2.71], "H2–Ti(s)": [1.89], "H5–Ti(s)": [1.85]}, "own_bonds_Å": {"Si1–H2": 1.63, "Si1–H3": 1.5, "Si1–H4": 1.5, "Si1–H5": 1.67}, "bader_charge_e": -0.55, "bader_charges_e": {"Si1": 1.98, "H2": -0.64, "H3": -0.66, "H4": -0.65, "H5": -0.59}, "work_function_eV": {"clean": 4.38, "with_it": 4.57}, "d_band_centre_of_the_bonded_atoms_when_clean_eV": 1.09, "largest_move_of_a_slab_atom_Å": 0.21, "wavenumbers_cm-1": "85 172 241 273 424 587 699 822 901 1147 1269 1401 1486 2072 2127", "poses_and_their_eV_above_it_on_the_structures_mesh": [["Si to 2 Ti; H to 1 Ti (×2)", 0.0], ["Si to 1 Si and 2 Ti; H to 1 Ti (×2)", 0.09], ["Si to 2 Si and 3 Ti; H to 1 Ti (×2); H to 2 Ti", 0.32]], "structure_Å": "Si1 0.00 0.00 1.86; H2 -0.28 1.61 1.81; H3 -1.26 -0.41 2.58; H4 1.08 0.09 2.90; H5 0.37 -1.50 1.25; Ti(s) 0.47 -1.06 -0.54; Ti(s) -0.42 1.87 -0.06"}, "doubts": ["Some of these results are doubtful; see the notes after them."], "notes_on_the_results": {"doubts": ["In DFT 2 of its 5 starts didn't stay whole, and the lowest of those became SiH3* + H*, so this minimum may be a high and short-lived one, whose energy is no guide to how strongly the face binds it."]}, "run_times": ["a search for a fragment's poses with the learned potential PET-MAD (77 atoms): 301 s on 16 vCPUs (AMD EPYC).", "relaxations with a learned potential, and not DFT (77 atoms): 10 s on one shared H100.", "rev-vdW-DF2 relaxation of a slab, 6 runs (72 to 77 atoms): 31 to 121 s each on 16 vCPUs (AMD EPYC, Intel Xeon).", "rev-vdW-DF2 single point on a slab, with a search for lower electronic states, 4 runs (72 to 77 atoms): 17 to 354 s each on 16 vCPUs (AMD EPYC, Intel Xeon).", "r²SCAN+rVV10 single point on a slab, with a search for lower electronic states, 2 runs (72 to 77 atoms): 97 to 188 s each on 16 vCPUs (AMD EPYC, Intel Xeon).", "optB88-vdW single point on a slab, with a search for lower electronic states, 2 runs (72 to 77 atoms): 39 to 41 s each on 16 vCPUs (AMD EPYC, Intel Xeon).", "RPBE single point on a slab, with a search for lower electronic states, 2 runs (72 to 77 atoms): 38 to 40 s each on 16 vCPUs (Intel Xeon).", "rev-vdW-DF2 force constants of an adsorbate by finite differences in the DFT code (77 atoms): 353 s on 16 vCPUs (AMD EPYC)."]}